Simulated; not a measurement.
{"formula": "Cu14ZnAs", "space_group": "Amm2", "property": "electric field gradients and quadrupole couplings", "method": {"name": "r²SCAN", "program": "dft", "known_error": "In our tests on 74 crystals, 83 quadrupole couplings of various elements lay typically 10% from the measured ones, and within 25% four times in five, though small ones can be far off."}, "caution": "Some of these results are doubtful; see the notes after them.", "values": {"sites": null}, "structure": {"cell": {"a": 8.339, "b": 5.183, "c": 8.816}, "sites": [["Cu", "2a", 0, 0, 0], ["Cu", "2a", 0, 0, 0.4993], ["Cu", "4c", 0.245, 0, 0.6688], ["Cu", "4c", 0.2456, 0, 0.1677], ["Cu", "4d", 0, 0.2499, 0.2495], ["Cu", "4e", 0.5, 0.2494, 0.588], ["Cu", "8f", 0.2443, 0.2474, 0.9204], ["Zn", "2b", 0.5, 0, 0.8371], ["As", "2b", 0.5, 0, 0.339]], "relaxed_in": "r²SCAN", "starting_structure": "a calculated one from the Alexandria database"}, "ground_state": {"method": "r²SCAN", "program": "dft", "energy_above_hull_meV_per_atom": 50, "magnetic_order": "none"}, "notes_on_the_results": {"notes": ["The gradients are for atoms at rest. Vzz is the tensor's principal value of largest size, in 10²¹ V/m², and η its asymmetry. C_Q is the size of eQVzz/h, for ⁶³Cu, which has spin 3/2 and Q = −220 mb (Stone, IAEA, INDC(NDS)-0833, 2021). A site's number counts its element's sites in the structure's order. None is given as a value, since a gradient at Cu didn't settle.", "The gradient at Cu1 didn't settle, since its Vzz of about −0.60 changes by 0.28 on a coarser mesh of k-points.", "The gradient at Cu2 didn't settle, since its Vzz of about −0.24 changes by 0.24 on a coarser mesh of k-points.", "The gradient at Cu3 didn't settle, since its Vzz of about +0.25 changes by 0.11 on a coarser mesh of k-points.", "At Cu4, Vzz = +1.18 along its bonds to As and Cu and η = 0.65, so ⁶³Cu has C_Q = 6.26 MHz and its NQR line at 3.34 MHz. A coarser mesh of k-points changes it by 10%.", "The gradient at Cu5 didn't settle, since its Vzz of about +0.21 changes by 0.25 on a coarser mesh of k-points.", "At Cu6, Vzz = +2.67 towards a neighbouring As and η = 0.35, so ⁶³Cu has C_Q = 14.2 MHz and its NQR line at 7.25 MHz.", "At Cu7, Vzz = +1.31 at 17° to its shortest bond (to Cu) and η = 0.66, so ⁶³Cu has C_Q = 6.96 MHz and its NQR line at 3.72 MHz. A coarser mesh of k-points changes it by 15%.", "By Löwdin's projections, Cu4's d orbitals hold 9.80 electrons, and dxy + dx²−y² − (dxz + dyz)/2 − dz² is +0.02, with z along the axis of Vzz; Cu6's d orbitals hold 9.78 electrons, and dxy + dx²−y² − (dxz + dyz)/2 − dz² is +0.04, with z along the axis of Vzz; Cu7's d orbitals hold 9.80 electrons, and dxy + dx²−y² − (dxz + dyz)/2 − dz² is +0.01, with z along the axis of Vzz. These counts move charge from anions to cations, so they compare only between sites with like neighbours, and to about 0.03 electron. A positive imbalance makes Vzz more positive, but uneven p orbitals, which aren't counted, often outweigh it.", "Vzz at other sites: Zn +2.97, As −0.64. Vzz at As is unsure, since it changes much with the k-points.", "At another element's site that isn't called unsure, a coarser mesh of k-points may change the gradient by up to a quarter, or by 0.04 × 10²¹ V/m² where it is small."]}, "run_times": {"this_property": ["r²SCAN single point with electric field gradients, 2 runs (16 atoms): 45 s (500 k-points) and 2.2 min (960 k-points) on 16 vCPUs (Intel Xeon).", "r²SCAN single point (16 atoms, 1,152 k-points): 2.5 min on 16 vCPUs (Intel Xeon).", "Together these used 89 vCPU-minutes."]}}